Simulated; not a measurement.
{"formula": "La3As2", "space_group": "R-3m", "property": "one free layer's structure and bands, and the energy to peel it off the crystal", "method": {"name": "r²SCAN+rVV10", "program": "dft", "known_error": "Layers with moments or a Hubbard U are all but untested against measurement, and in our tests of r²SCAN+rVV10 on others its exfoliation energies lay within the wide scatter of measurements for three crystals and 35% under the one measurement for a fourth, and of gapless layers only graphene has been compared, whose work function it put 0.3 eV too low."}, "notes": ["The layer's values leave out spin–orbit coupling.", "The free layer keeps the order of spins that it has within the crystal, and no other was tried.", "r²SCAN can give a metal moments that the real one lacks, so the layer's may be false, and so may the bands that it has with them.", "The layer was relaxed with about 14 Å of vacuum between its images, keeping its symmetry, and wasn't tested for distortions or unstable vibrations. Its cell is converged to about 0.3% by its stress, with any steps made between relaxations in fixed cells.", "The space group and the ground state are the bulk crystal's, as are the sizes of the errors in the later notes, though their warnings about the method hold for the layer too.", "The remaining notes are on the crystal's structure and ground state.", "r²SCAN+rVV10 can give a metal moments that are too large, or that the real one lacks, and can choose the wrong order."], "caution": "Some of these results are doubtful; see the notes after them.", "structure": {"free_layer": {"layer_group_in_its_standard_setting": "p-3m1", "cell": {"a": 4.289, "b": 4.289, "gamma": 120.0}, "columns": ["element", "x", "y", "height_Å", "moment_within_its_sphere_μB"], "atoms": [["La", 0.3333, 0.6667, -3.443, 0.2], ["La", 0.0, 0.0, 0.0, 0.0], ["La", 0.6667, 0.3333, 3.443, -0.2], ["As", 0.6667, 0.3333, -1.831, -0.01], ["As", 0.3333, 0.6667, 1.831, 0.01]], "relaxed_in": "r²SCAN+rVV10"}, "bulk_crystal": {"cell": {"a": 4.309, "c": 30.78}, "sites": [["La", "3a", 0, 0, 0], ["La", "6c", 0, 0, 0.2198], ["As", "6c", 0, 0, 0.3924]], "relaxed_in": "r²SCAN+rVV10", "starting_structure": "a guess, made by putting other elements into a known structure and scaling its cell"}}, "values": {"exfoliation_energy_meV_per_Å2": 79.8, "exfoliation_energy_meV_per_atom": 257, "layer_band_gap_eV": 0.0, "layer_states_at_fermi_level_per_eV_per_atom": 0.92, "layer_work_function_eV": 3.19, "layer_magnetic_order": "antiferromagnetic", "layer_thickness_between_outermost_nuclei_Å": 6.89, "layer_strain_when_freed_percent": -0.5, "layer_spacing_in_the_crystal_Å": 10.26, "shortest_contact_between_layers_Å": 4.11}, "ground_state": {"method": "r²SCAN+rVV10", "program": "dft", "energy_above_hull_meV_per_atom": 59, "magnetic_order": "antiferromagnetic"}, "notes_on_the_results": {"notes": ["Those differ slightly, which adds to the error of any difference between the runs, and can by itself fail a check.", "The shortest contact between the crystal's layers is La–La, which may be partly a chemical bond, unlike those in the van der Waals crystals of our tests."]}, "run_times": {"this_property": ["r²SCAN+rVV10 single point, 6 runs (10 atoms, 676 k-points, spin-polarised): 59 s to 2.6 min each on 16 vCPUs (AMD EPYC), summing to 12 min.", "r²SCAN+rVV10 single point, 3 runs (5 atoms, 169 k-points, spin-polarised, cell with vacuum): 1.8 to 6.4 min each on 4 vCPUs (AMD EPYC), summing to 10 min.", "r²SCAN+rVV10 relaxation in a fixed cell, 5 runs (5 atoms, 169 k-points, spin-polarised, cell with vacuum): from 1.8 min (4 steps) to 4.2 min (3 steps) on 16 vCPUs, summing to 15 min.", "r²SCAN+rVV10 relaxation in a fixed cell, with its SCF unconverged (5 atoms, 169 k-points, spin-polarised, cell with vacuum): 99 s on 16 vCPUs (AMD EPYC).", "r²SCAN+rVV10 single point with band energies (5 atoms, 169 k-points, bands at 111 k-points, spin-polarised, cell with vacuum): 3.0 min on 16 vCPUs (AMD EPYC).", "Together these used 9.3 vCPU-hours."]}}